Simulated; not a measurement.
{"formula": "CoSO4", "space_group": "P3_121", "property": "electric field gradients and quadrupole couplings", "method": {"name": "r²SCAN+U (U = 2.3 eV on Co)", "program": "dft", "known_error": "In our tests on 74 crystals, none a known magnet or with a U, 83 quadrupole couplings lay typically 10% from the measured ones, but small ones can be far off, and in four salts with nearly degenerate d orbitals Fe's Mössbauer splittings were mostly 1.6 to 3 times too large."}, "notes": ["The gradients are for atoms at rest. Vzz is the tensor's principal value of largest size. A coupling is the size of eQVzz/h, for the isotope's tabulated quadrupole moment Q (Stone, IAEA, INDC(NDS)-0833, 2021). A site's number counts its element's sites in the structure's order.", "The gradients are those of the magnetic state, whose order, uneven filling of the orbitals or slight distortion can give a site a gradient or an asymmetry that the structure's symmetry forbids. Where it makes a site's atoms differ, the largest is given. An NQR line leaves out the hyperfine field of that order, which would split it.", "The remaining notes are on the crystal's structure and ground state.", "In our tests on oxides, the gap in r²SCAN with a U missed measured ones by 0.5 eV on average, and was about as often too wide as too narrow.", "r²SCAN+U can choose the wrong magnetic order, or give one to a crystal that really has none."], "caution": "Some of these results are doubtful; see the notes after them.", "values": {"sites": {"Co": {"Vzz_1e21_V_per_m2": 3.51, "asymmetry": 0.83, "Vzz_axis": "at right angles to c", "isotope": "59Co", "quadrupole_coupling_size_MHz": 35.6, "highest_NQR_line_MHz": 7.06}, "S": {"Vzz_1e21_V_per_m2": 0.27, "asymmetry": 0.62, "isotope": "33S", "quadrupole_coupling_size_MHz": 0.457, "highest_NQR_line_MHz": 0.243}, "O1": {"Vzz_1e21_V_per_m2": 14.2, "asymmetry": 0.23, "isotope": "17O", "quadrupole_coupling_size_MHz": 8.78, "highest_NQR_line_MHz": 2.61}, "O2": {"Vzz_1e21_V_per_m2": 14.2, "asymmetry": 0.18, "isotope": "17O", "quadrupole_coupling_size_MHz": 8.77, "highest_NQR_line_MHz": 2.62}}}, "structure": {"cell": {"a": 4.879, "c": 11.536}, "sites": [["Co", "3a", 0.4641, 0, "1/3"], ["S", "3b", 0.4556, 0, "5/6"], ["O", "6c", 0.062, 0.6592, 0.2694], ["O", "6c", 0.1406, 0.7233, 0.8079]], "relaxed_in": "r²SCAN+U (U = 2.3 eV on Co)", "starting_structure": "a calculated one from the Alexandria database"}, "ground_state": {"method": "r²SCAN+U", "program": "dft", "energy_above_hull_meV_per_atom": 42, "magnetic_order": "antiferromagnetic"}, "notes_on_the_results": {"notes": ["By Löwdin's projections, Co's d orbitals hold 7.20 electrons, and dxy + dx²−y² − (dxz + dyz)/2 − dz² is +0.03, with z along the axis of Vzz. These counts move charge from anions to cations, so they compare only between sites with like neighbours, and to about 0.03 electron. A positive imbalance makes Vzz more positive, but uneven p orbitals, which aren't counted, often outweigh it.", "Where the asymmetry is near 1, Vzz's sign and axis say little.", "The remaining notes are on the crystal's structure and ground state.", "The crystal lies 42 meV per atom above another structure of this formula, one from the Materials Project in space group Cmcm.", "The electrons with a U may settle in several states, and this is the lowest that a search found in this cell."]}, "run_times": {"this_property": ["r²SCAN+U single point with electric field gradients (36 atoms, 128 k-points, spin-polarised): 96 s on 16 vCPUs (AMD EPYC).", "r²SCAN+U single point (36 atoms, 128 k-points, spin-polarised): 2.6 min on 16 vCPUs (Intel Xeon).", "Together these used 67 vCPU-minutes."]}}